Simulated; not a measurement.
{"molecule": "Ru(CO)2(tBu-dad)", "what": "The cross section and rate for the ionisation of dicarbonyl(1,4-di-tert-butyl-1,4-diazabutadiene)ruthenium by electrons, with its polarisability, in the gas", "formula": "C12H20N2O2Ru", "ligands": {"CO": "carbonyl", "tBu-dad": "1,4-di-tert-butyl-1,4-diazabutadiene"}, "about": "Each species is calculated as one molecule in vacuum, in its lowest form found. Molecules are chosen to fill series, and some have never been made.", "series": ["The ions of Ru(CO)2L (L neutral), in the gas", "The ions of Ru(CO)ₙ(tBu-dad), in the gas"], "method": {"structure": "The lowest form found of the neutral, a triplet, from starts that the learned potential OrbMol-v2 proposed. It was relaxed in ωB97X-D3(BJ), in PySCF.", "cross_section": "The binary-encounter-Bethe (BEB) model of Kim and Rudd (Phys. Rev. A 50, 3954), a formula with no fitted constant, on the binding and kinetic energies of Hartree–Fock orbitals from PySCF 2.15.1. Those are in def2-TZVP. The level with the largest share (98%) of the orbital that ωB97X-D3(BJ)'s ion lacks is moved to ωB97M-V's vertical ionisation energy, as is any that lies above that, and the others keep Hartree–Fock's energies, which are often too deep. The rates depend strongly on those levels, so they're rougher than the peak. It's the total over all the ions that a collision gives, but leaves out excitation followed by autoionisation. Orbitals of like energies are listed together. Atoms beyond Ne have that basis uncontracted, and SBKJC core potentials, after Huo and Kim (Chem. Phys. Lett. 319, 576). Ionisation from those cores is left out.", "on_G₀W₀'s_levels": "The same sum, on ωB97X-D3(BJ)'s orbitals in that basis, with their binding energies from PySCF's G₀W₀ (density-fitted, by analytic continuation), and with no level moved. Each estimates a band of the photoelectron spectrum, without spin–orbit coupling, though beyond about 20 eV a real band often breaks up into satellites. Levels that DFT puts deeper than 40 eV only keep DFT's energies, and are marked so. A level's make-up is Löwdin's, in the free atoms' orbitals. Each spin has levels of its own, which only roughly stand for the ion's multiplets.", "dipole_and_polarisability": "ωB97M-V without its VV10 term, in PySCF, with all electrons in x2c-TZVPPall and diffuse functions. The polarisability is the electronic part alone, from the dipole in small static fields."}, "checks_against_measurements": ["On 1 measured peak cross section of a transition metal's compound, BEB on Hartree–Fock's levels is off by 0.30 Å² (2.0%), but that is too few to judge. BEB on G₀W₀'s levels is off by 9.7%.", "The rates, and the cross sections away from the peak, aren't checked.", "On 23 measured first photoelectron bands of transition metals' compounds (mostly closed shells), G₀W₀ is off by a mean of 0.25 eV (2.6%) and at most 0.7 eV, which passes the limit of 5% that was set beforehand. Their deeper levels aren't checked.", "On 16 measured polarisabilities (of hydrides, halides, three metallocenes and OsO4), ωB97M-V is off by a mean of 0.31 Å³ (3.6%), which passes the limit of 6% that was set beforehand, as do its trends. It had no case like this one, so this counts as unchecked."], "doubts": ["Some of these results are doubtful; see the notes after them."], "vertical_ionisation_energy_eV": {"ωB97M-V": 5.91, "PBE0-D3(BJ)": 6.01, "r²SCAN-D4": 6.04, "B2GP-PLYP-D3(BJ)": 5.89}, "Hartree–Fock_orbitals_[binding_eV,kinetic_eV,electrons]": [[6.7, 41.4, 1, "moved to the ionisation energy"], [8.6, 45.2, 1], [9.9, 59.1, 1], [10.2, 60.7, 2], [10.6, 58.0, 3], [11.2, 64.6, 1], [11.7, 44.7, 2], [11.9, 45.4, 3], [12.2, 35.6, 1], [12.8, 34.3, 1], [12.8, 39.0, 2], [13.1, 37.4, 2], [13.2, 32.7, 2], [13.5, 34.0, 1], [14.0, 36.5, 2], [14.1, 29.2, 5], [14.1, 32.5, 2], [14.4, 29.0, 2], [14.9, 27.1, 2], [14.9, 30.9, 3], [15.4, 28.7, 1], [15.8, 28.8, 2], [16.1, 34.1, 2], [16.5, 28.4, 3], [16.5, 44.7, 2], [16.7, 50.3, 2], [16.9, 31.3, 1], [17.1, 38.6, 2], [17.3, 49.2, 4], [17.8, 41.2, 4], [18.3, 46.4, 2], [18.6, 32.7, 2], [19.0, 38.9, 2], [20.7, 37.3, 2], [21.5, 44.1, 1], [21.5, 63.0, 2], [21.6, 50.3, 1], [21.9, 64.3, 2], [24.5, 42.6, 1], [25.1, 39.6, 1], [25.5, 34.6, 7], [25.8, 38.6, 1], [28.4, 42.0, 2], [29.5, 37.8, 2], [32.2, 45.7, 1], [33.1, 47.3, 2], [33.9, 47.9, 1], [40.6, 77.1, 4], [57.9, 60.7, 1], [59.2, 59.4, 2], [60.7, 59.6, 3], [87.1, 37.2, 2], [306.3, 436.0, 24], [423.0, 601.9, 4], [561.6, 794.4, 4]], "BEB_cross_section_Å²": {"8 eV": 0.4, "10 eV": 0.852, "12 eV": 1.74, "15 eV": 4.53, "20 eV": 12.0, "30 eV": 24.3, "50 eV": 35.3, "70 eV": 38.2, "100 eV": 37.9, "200 eV": 30.9, "500 eV": 18.5, "1000 eV": 11.3}, "its_peak": {"eV": 80, "Å²": 38.5}, "BEB_rate_coefficient_for_Maxwellian_electrons_m³_per_s": {"kT = 2 eV": {"value": 1.4e-15, "with_the_methods'_highest_and_lowest_ionisation_energies": [1.3e-15, 1.4e-15]}, "kT = 3 eV": {"value": 8e-15, "with_the_methods'_highest_and_lowest_ionisation_energies": [7.8e-15, 8.1e-15]}, "kT = 5 eV": {"value": 4.7e-14, "with_the_methods'_highest_and_lowest_ionisation_energies": [4.6e-14, 4.7e-14]}, "kT = 10 eV": {"value": 2.5e-13, "with_the_methods'_highest_and_lowest_ionisation_energies": [2.4e-13, 2.5e-13]}}, "on_G₀W₀'s_levels": {"G₀W₀_levels_[binding_eV,kinetic_eV,electrons,make-up]": [[6.0, 44.1, 1, "48% N 2p, 41% C 2p"], [7.9, 56.7, 1, "47% Ru 4d, 26% N 2p"], [8.5, 59.7, 3, "69% Ru 4d"], [8.9, 61.3, 2, "74% Ru 4d"], [9.3, 64.0, 1, "76% Ru 4d"], [9.4, 49.7, 1, "38% Ru 4d, 31% N 2p"], [10.2, 47.2, 1, "35% N 2p, 33% C 2p"], [10.5, 46.4, 2, "40% N 2p, 34% C 2p"], [10.7, 46.2, 2, "38% C 2p, 34% N 2p"], [11.5, 35.4, 1, "75% C 2p"], [11.8, 39.4, 2, "64% C 2p, 20% H 1s"], [11.9, 36.1, 2, "66% C 2p, 20% H 1s"], [12.0, 38.1, 1, "53% C 2p, 22% H 1s"], [12.3, 33.4, 3, "58% C 2p, 26% H 1s"], [13.0, 35.9, 4, "49% C 2p, 31% H 1s"], [13.1, 30.1, 5, "56% C 2p, 38% H 1s"], [13.7, 31.2, 4, "55% C 2p, 34% H 1s"], [13.9, 28.7, 4, "56% C 2p, 29% H 1s"], [14.6, 31.4, 2, "63% C 2p, 24% H 1s"], [14.6, 46.1, 4, "44% C 2p, 31% O 2p"], [14.9, 44.2, 2, "38% C 2p"], [15.1, 36.5, 4, "52% C 2p, 22% O 2p"], [15.4, 42.2, 6, "44% C 2p, 35% O 2p"], [15.7, 50.5, 2, "47% O 2p, 34% C 2p"], [16.0, 38.1, 4, "46% C 2p"], [16.8, 31.9, 2, "60% C 2p, 20% H 1s"], [16.9, 40.4, 2, "35% C 2p, 22% H 1s"], [18.3, 67.7, 2, "46% O 2p, 22% C 2s"], [18.4, 46.4, 2, "31% C 2p"], [18.6, 52.8, 2, "26% C 2s, 22% O 2p"], [19.0, 42.1, 2, "29% C 2s, 24% C 2p"], [21.6, 42.2, 2, "37% C 2s, 29% C 2p"], [22.4, 35.8, 8, "45% C 2s, 31% H 1s"], [24.4, 43.2, 2, "46% C 2s"], [25.3, 38.7, 2, "59% C 2s"], [27.5, 47.7, 2, "36% N 2s, 32% C 2s"], [28.2, 47.8, 2, "38% N 2s, 36% C 2s"], [34.0, 78.1, 4, "57% O 2s"], [52.6, 60.2, 3, "98% Ru 4p", "DFT's"], [53.4, 60.2, 3, "98% Ru 4p", "DFT's"], [76.5, 37.5, 2, "95% Ru 4s", "DFT's"], [280.2, 435.5, 24, "99% C 1s", "DFT's"], [392.2, 601.4, 4, "100% N 1s", "DFT's"], [524.7, 793.7, 4, "100% O 1s", "DFT's"]], "BEB_cross_section_Å²": {"8 eV": 0.348, "10 eV": 1.31, "12 eV": 2.95, "15 eV": 7.23, "20 eV": 16.9, "30 eV": 31.1, "50 eV": 42.8, "70 eV": 45.5, "100 eV": 44.5, "200 eV": 35.7, "500 eV": 21.2, "1000 eV": 12.9}, "its_peak": {"eV": 76, "Å²": 45.6}, "BEB_rate_coefficient_for_Maxwellian_electrons_m³_per_s": {"kT = 2 eV": 2e-15, "kT = 3 eV": 1.2e-14, "kT = 5 eV": 6.6e-14, "kT = 10 eV": 3.2e-13}, "agreement": "Its first level, at 6.04 eV, is 2% above ωB97M-V's vertical ionisation energy. Its peak is 18% above that on Hartree–Fock's levels, and its rate at kT = 3 eV is 46% above theirs."}, "in_ωB97M-V": {"dipole_moment_D": 3.22, "mean_polarisability_Å³": 31.4}, "atoms_in_ωB97X-D3(BJ)_Å": "Ru 0.000 0.000 0.000; C 1.710 -0.697 -0.330; O 2.780 -1.056 -0.549; C 0.763 1.651 -0.461; O 1.293 2.627 -0.753; C -1.390 -4.243 1.041; C -0.376 -3.172 0.608; C 0.138 -3.552 -0.788; C 0.763 -3.162 1.637; N -0.956 -1.809 0.538; C -2.236 -1.614 0.835; C -2.761 -0.316 0.760; N -1.964 0.681 0.395; C -2.495 2.063 0.307; C -3.984 2.167 0.671; C -2.331 2.553 -1.140; C -1.710 2.948 1.286; H -1.790 -4.049 2.049; H -2.230 -4.325 0.336; H -0.883 -5.218 1.068; H -0.696 -3.566 -1.507; H 0.599 -4.553 -0.771; H 0.889 -2.842 -1.157; H 1.543 -2.435 1.380; H 1.235 -4.155 1.701; H 0.371 -2.899 2.632; H -2.890 -2.433 1.135; H -3.812 -0.156 1.003; H -4.617 1.573 -0.006; H -4.179 1.851 1.707; H -4.298 3.217 0.580; H -2.911 1.913 -1.823; H -1.284 2.532 -1.464; H -2.695 3.588 -1.239; H -0.634 2.944 1.072; H -2.062 3.990 1.232; H -1.851 2.586 2.317", "notes_on_the_results": {"doubts": ["The singlet of Ru(CO)2(tBu-dad) lies too close to its triplet to be sure of its spin."]}, "run_times": ["ωB97X-D3(BJ) relaxations of a neutral species, with its vibrations, and its single points in four functionals and with spin–orbit coupling, and its ions at that structure, its Hartree–Fock orbitals and its dipole in small fields, in PySCF (37 atoms): 4,413 s on 32 vCPUs (AMD EPYC).", "ωB97X-D3(BJ) single points of a neutral and its cation, with the neutral's Hartree–Fock orbitals and G0W0 levels, in PySCF (37 atoms): 1,703 s on 32 vCPUs (Intel Xeon)."]}